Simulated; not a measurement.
{"formula": "Y4Ti3GeO14", "space_group": "R-3m", "property": "point defect", "of": {"defect": "Mg on Y's site", "site": ["Y", "3a", 0, 0, 0]}, "method": {"name": "r²SCAN supercell at one k-point, searched from several starting structures in PBEsol, corrected for its size, and set against HSE06's band edges", "program": "VASP 6.6.1, with our DFT code for the band edges and the permittivity, and pydefect 0.10.1 for the correction", "known_error": "Twenty-four acceptors' levels were 0.26 eV from measured ones on average, and mostly too deep, and localised holes were up to 0.8 eV too deep; formation energies were 0.5 eV off for Schottky and Frenkel pairs, nearly all in halides, and a like calculation of neutral oxygen vacancies was 0.8 eV off."}, "notes": ["Its structure at a charge of +1 isn't described here, and may differ by bonds that are broken or made. Only the nearest neighbours are listed, so longer bonds may be left out. In such a compound of Ti, HSE06's gap may be too wide as well as too narrow, and the levels' depths err with it. The edges' error also passes into the formation energies of charged states, and of those with a shallow or localised carrier.", "The remaining notes are on the crystal's structure and ground state.", "In a wide-gap oxide of Ti, V, Nb, Ta, Mo or W, the gap in r²SCAN is typically 0 to 15% below the measured edge of absorption, by our tests."], "caution": "Some of these results are doubtful; see the notes after them.", "structure": {"cell": {"a": 7.116, "c": 17.373}, "sites": [["Y", "3a", 0, 0, 0], ["Y", "9d", 0.5, 0, 0.5], ["Ti", "9e", 0.5, 0, 0], ["Ge", "3b", 0, 0, 0.5], ["O", "6c", 0, 0, 0.1255], ["O", "18h", 0.132, 0.868, 0.4435], ["O", "18h", 0.1362, 0.8638, 0.6949]], "relaxed_in": "r²SCAN", "starting_structure": "a guess, made by putting other elements into another crystal's structure, and relaxing or resizing it with learned potentials"}, "values": {"host_band_gap_eV": 4.49, "stable_charges": null, "transition_levels": [{"charges": "+2/+1", "above_valence_band_eV": null, "below_conduction_band_eV": null}, {"charges": "+1/0", "above_valence_band_eV": null, "below_conduction_band_eV": null}, {"charges": "0/-1", "above_valence_band_eV": null, "below_conduction_band_eV": null}], "formation_energy_with_fermi_level_at_valence_band_top_eV": {"+2": 1.26, "+1": null, "0": null, "-1": 2.45}, "formation_energy_with_fermi_level_in_mid_gap_eV": 0.21, "growth_for_these_energies": {"favours_the_defect": "most", "chemical_potentials_from_elements_at_0_K_eV": {"Mg": -5.08, "Y": -8.42}, "in_equilibrium_with": ["the phases into which the crystal would decompose, in its place", "O₂ gas at 1000 K and 1 bar", "solid Y₂Ti₂O₇ (structure by analogy)", "solid MgTiO₃ from the Materials Project"]}, "unpaired_electrons": {"+2": 1, "+1": 0, "0": 1, "-1": 0}}, "ground_state": {"method": "r²SCAN", "program": "our DFT code", "energy_above_hull_meV_per_atom": 6, "magnetic_order": "none"}, "notes_on_the_results": {"notes": ["Charges from +3 to −1 were calculated, in a supercell of 88 atoms whose images lie 10.1 Å apart. There, at one mean-value k-point, away from Γ, VASP relaxed 16 defect structures with PBEsol, and then, with r²SCAN, the best at each charge that the defect held. A relaxation stops, often at its first step in the second functional, once it is predicted to gain under 4 meV more in the first or 8 meV in the second, and that gain is counted. One that runs out of steps may have up to 50 meV left. The size correction (after Kumagai and Oba) uses a static permittivity of 42 to 103 by axis. Of two sites it is on the one that is lowest at a charge of −1, by 0.08 eV in PBEsol. Its other charges were started only there, and on another site its levels may differ.", "Aligned by the mean electrostatic potential, HSE06's valence-band top lies 0.73 eV below r²SCAN's, and its conduction-band bottom 0.54 eV above r²SCAN's, whose gap is 3.22 eV with the supercell's settings. Unless it is said below, a deep level stays put while those edges move, so its depth changes by that edge's shift.", "At a charge of −1, it has 5 O at 2.00 to 2.30 Å, where Y had 8 O at 2.18 to 2.48 Å (of which 3 O are now 2.93 to 3.23 Å away), and lies 0.5 Å off the site. At a charge of +2, with one unpaired electron and 41% of the atoms' spin on one O, it has 6 O at 1.98 to 2.21 Å, where Y had 8 O at 2.18 to 2.48 Å (of which 2 O are now 2.98 to 3.04 Å away), and lies 0.7 Å off the site, and one O atom has moved 1.4 Å towards the defect's site, and two O have formed a bond of 1.42 Å. At a charge of 0 the defect has the localised hole. 65% of its orbital is on one O. The O's 2 bonds to Ti, of 1.91 Å, lengthen by 0.13 Å, and its bond to Y, of 2.33 Å, lengthens by 0.11 Å.", "These energies put the crystal 6 meV per atom above its competing phases of other formulas, which is within the functional's error, so it is taken as level with them, which narrows the chemical potentials' range or fixes them.", "The following capture's numbers are only for information, and aren't settled, since the energy of one of its two charges isn't. At a charge of 0 the defect can capture an electron from the conduction-band bottom, which frees 4.08 eV. The atoms then move, by 2.1 amu^½ Å in mass-weighted distance, and give 1.10 eV to phonons, so the emission peaks at 2.98 eV. Of that relaxation, 0.35 eV is the correction for the cell's size, mostly for the ions' polarisation beyond it. The motion and its forces are only those within the cell. By the forces that set off that motion, the phonons' mean energy is 61 meV, and so the Huang–Rhys factor is 18. That makes the band 0.61 eV wide at half its height in the cold, and 0.67 eV at 300 K. The two states' parabolas cross 2.0 eV up, which is the classical barrier to capture without light. Any error in HSE06's gap passes into these energies.", "The closed shell at a charge of +1 came out unstable beside a stable open one, from whose structure it wasn't started. So a lower form or spin of it may have been missed, and its energy and levels aren't settled. A hole traps itself beside it by 0.41 eV, and in the perfect crystal by 0.52 eV, so the defect hardly binds it, and the energy and levels at a charge of 0 aren't counted.", "These numbers aren't settled, and are only for information. The charges that came out stable are +2, 0 and −1. With the Fermi level at the valence-band top, the formation energy came out at 1.93 eV at a charge of +1 and 2.05 eV at 0. A localised carrier's energy is from an orbital of the distorted cell without it, and moves with its band edge from r²SCAN to HSE06. Counted from the valence-band top, the runs put the level (+2/0) at 0.39 eV and the level (0/−1) at 0.41 eV.", "O₂ is taken as no richer than at 1000 K and 1 bar, and all else is at 0 K. With the Fermi level less than 2.04 eV below the conduction-band bottom its energy is below zero, so it would form until it had pushed the Fermi level back."]}, "run_times": {"this_property": ["Our DFT code, r²SCAN single point (22 atoms, 50 k-points): 5 s on 4 vCPUs (AMD EPYC).", "Our DFT code, HSE06 single point with band energies (22 atoms, 3×3×3 k-mesh, bands at 2 k-points): 47 s on 16 vCPUs (AMD EPYC).", "Our DFT code, r²SCAN single point with band energies (22 atoms, 4×4×4 k-mesh, bands at 4 k-points): 7 s on 4 vCPUs (AMD EPYC).", "Our DFT code, r²SCAN DFPT Γ-point phonons, permittivity and Born charges with their ground state (22 atoms, 50 k-points, further k-points of its own for the field's response): 40 s on 16 vCPUs (AMD EPYC).", "pydefect, finite-size charge corrections, 25 runs: 2 to 4 s each on 4 vCPUs, summing to 63 s.", "Its runs, timed or not, include those on the perfect crystal, and any on an element, but not those behind its hull of competing phases."]}}